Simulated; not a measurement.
{"fragment": "Al(dmap)(CH3)", "formula": "AlC6H15NO", "abbreviations": {"dmap": "1-dimethylamino-2-propoxide, C5H12NO"}, "face": "Ni(111)", "about": "Part of a network of reactions for the thermal atomic layer deposition of Ni on itself. The slab was cut from the crystal at rev-vdW-DF2's lattice (a = 3.497 Å), and is 6.1 Å thick, with its lowest 50% of atoms held. It's a magnet in rev-vdW-DF2, with up to 0.7 μB on an atom, and the learned potentials that proposed its structures take no spin. In rev-vdW-DF2's tests of this slab with Cl, CO and an adatom, a finer k-mesh than the energies' moved an energy of adsorption by up to 0.01 eV (0.8%), a wider cell (where the site was the same) by 0.007 eV (0.4%), and more held layers by 0.01 eV (0.6%), where the percentages are of those energies' mean size. r²SCAN+rVV10 makes the clean slab a stronger magnet than rev-vdW-DF2 does (0.81 μB an atom against 0.65), and can stand apart on it: counted from CH₄ and H₂, it puts a C atom 0.48 eV higher, against at most 0.13 on the pure metals without spin.", "method": "Plane-wave PAW DFT. rev-vdW-DF2 made the structures and vibrations, from starts that learned potentials proposed, and r²SCAN+rVV10, optB88-vdW and RPBE are single points on those structures. optB88-vdW is close kin to rev-vdW-DF2, so their agreement shows little, and RPBE has no dispersion, so it binds large fragments too weakly. A star marks what is adsorbed. Each fragment is alone in its cell on a clean face, where a film that grows is crowded and rough. Energies are electronic, with no zero-point energy unless they say so. The slab is Ni64, with its lowest 32 atoms held, in a cell of 0.85 nm² by 25 Å, with a dipole correction. Its k-mesh is 2×2 shifted for structures and 3×3 shifted for energies, which are extrapolated from a Gaussian smearing of 0.2 eV. Each energy had a search for lower electronic states. rev-vdW-DF2's also tested for a magnet, and the other methods have spin only where it found one. Free molecules and solids were relaxed in rev-vdW-DF2 too, in cells and meshes of their own, and each method has one cutoff for them and the slab. Atoms count as bonded within 1.22 times the sum of their covalent radii plus 0.1 Å, and hollows of different stacking aren't told apart. Wavenumbers are with the slab held still, so by the reduced mass the stretch of a bond to one of its atoms is too low, by up to about half where that atom is much the lighter.", "search": "The learned potential PET-MAD relaxed 112 starts, which were made by docking it at random sites. It then tried 96 changes to the lowest. Another learned potential relaxed 144 more starts. DFT relaxed 5 of the proposed structures.", "known_errors": ["Against 9 binding energies of H, O and small molecules on Ru, Rh and Ir, derived from measurements, the mean absolute error was 0.33 eV (29% of the mean size) in rev-vdW-DF2, 0.49 (43%) in r²SCAN+rVV10, 0.33 (29%) in optB88-vdW and 0.29 (25%) in RPBE. In rev-vdW-DF2, all of them were too strong. RPBE's error is mostly that of NH₃ and two alkanes, which it binds too weakly or not at all. In rev-vdW-DF2, 7 differences between them of over 0.2 eV (0.61 on average) were 25% off, and 100% had the right sign. So rev-vdW-DF2 missed our pass mark (0.2 eV and 25%, with differences under 50% off and 85% right in sign). Trends between faces are barely tested. No measured case had a halogen, a precursor or a large ligand, or was on Mo or a compound.", "In all 26 whole reactions that were checked against tabulated enthalpies (of metal halides, carbonyls and RuO₄), all four methods put the way from the gaseous precursor to the film too far uphill, by a mean 1.6 to 1.9 eV a molecule (47% to 57% of the mean size). Their spread doesn't show this error, and how it's shared among the steps is unknown.", "A random 75 early fragments were searched again, about three times as hard and from another seed. In rev-vdW-DF2 that found a state over 0.1 eV lower (3% of a mean formation energy) in 6 of them, by at most 0.8 eV. The larger ones among them had had about 50 to 65 starts on PET-MAD, where later ones have 112."], "first_starts_that_became_something_else_on_PET-MAD": {"Al(dmap)* + CH3*": 11}, "formation_energy_eV": {"reaction": "Al(solid) + 6 CH4(g) + H2O(g) + NH3(g) → Al(dmap)(CH3)* + 7 H2(g)", "rev-vdW-DF2": 1.83, "r²SCAN+rVV10": 2.21, "optB88-vdW": 1.45, "RPBE": 4.79, "range": "3.34 eV, 130% of their mean size (0.76 eV without RPBE)", "signs": "agree"}, "in_rev-vdW-DF2": {"bonded": "Al to 3 Ni; O to 1 Ni", "bonds_to_the_slab_Å": {"Al1–Ni(s)": [2.41, 2.59, 2.79], "O12–Ni(s)": [2.05]}, "own_bonds_Å": {"Al1–C2": 1.99, "C6–C10": 1.52, "Al1–O12": 1.83, "C10–O12": 1.43, "C10–C13": 1.53, "Al1–N16": 2.14, "C13–N16": 1.49, "N16–C17": 1.48, "N16–C21": 1.48}, "bader_charge_e": 0.63, "bader_charges_e": {"Al1": 2.17, "C2": -0.68, "C6": 0.02, "C10": 0.5, "O12": -1.25, "C13": 0.28, "N16": -1.09, "C17": 0.3, "C21": 0.27}, "work_function_eV": {"clean": 5.33, "with_it": 3.45}, "d_band_centre_of_the_bonded_atoms_when_clean_eV": -1.46, "moment_of_the_cell_μB": {"clean": 41.45, "with_it": 40.74}, "largest_move_of_a_slab_atom_Å": 0.17, "wavenumbers_cm-1": "43 50 56 81 106 118 136 155 170 190 211 229 238 246 259 292 304 338 393 411 474 491 527 573 614 641 650 820 846 907 918 975 1002 1054 1066 1080 1108 1153 1158 1167 1221 1252 1289 1311 1343 1354 1379 1386 1400 1411 1418 1422 1424 1437 1440 1452 1454 2844 2894 2897 2914 2923 2924 2972 2973 2978 2989 2990 2996 3002 3003 3061", "poses_and_their_eV_above_it_on_the_structures_mesh": [["Al to 3 Ni; O to 1 Ni", 0.0], ["Al to 3 Ni; O to 1 Ni", 0.04], ["Al to 4 Ni; O to 1 Ni; N to 1 Ni", 0.11]], "structure_Å": "Al1 0.00 0.00 2.15; C2 -0.22 -1.65 3.24; H3 0.24 -1.56 4.24; H4 -1.28 -1.93 3.36; H5 0.27 -2.49 2.72; C6 3.35 1.65 3.69; H7 4.07 1.73 2.85; H8 3.56 2.47 4.39; H9 3.50 0.69 4.19; C10 1.94 1.76 3.14; H11 1.83 2.73 2.61; O12 1.69 0.70 2.21; C13 0.88 1.64 4.23; H14 1.08 0.73 4.82; H15 0.89 2.51 4.91; N16 -0.48 1.48 3.62; C17 -1.45 0.99 4.62; H18 -2.42 0.83 4.12; H19 -1.58 1.73 5.43; H20 -1.11 0.04 5.04; C21 -0.95 2.79 3.12; H22 -1.05 3.50 3.97; H23 -1.93 2.66 2.63; H24 -0.26 3.21 2.38; Ni(s) 0.50 -1.32 -0.03; Ni(s) -0.75 0.83 0.01; Ni(s) 1.77 0.85 0.17"}, "run_times": ["a search for a fragment's poses with the learned potential PET-MAD (88 atoms): 650 s on 16 vCPUs (AMD EPYC).", "relaxations with a learned potential, and not DFT (88 atoms): 35 s on one shared H100.", "rev-vdW-DF2 relaxation of a slab, 6 runs (64 to 88 atoms): 78 to 593 s each on 16 vCPUs (AMD EPYC, Intel Xeon).", "rev-vdW-DF2 single point on a slab, with a search for lower electronic states, 3 runs (64 to 88 atoms): 123 to 412 s each on 16 vCPUs (AMD EPYC, Intel Xeon).", "r²SCAN+rVV10 single point on a slab, with a search for lower electronic states, 2 runs (64 to 88 atoms): 859 to 1,625 s each on 16 vCPUs (AMD EPYC, Intel Xeon).", "optB88-vdW single point on a slab, with a search for lower electronic states, 2 runs (64 to 88 atoms): 187 to 463 s each on 16 vCPUs (AMD EPYC, Intel Xeon).", "RPBE single point on a slab, with a search for lower electronic states, 2 runs (64 to 88 atoms): 187 to 250 s each on 16 vCPUs (Intel Xeon).", "rev-vdW-DF2 force constants of an adsorbate by finite differences in the DFT code, 4 runs (88 atoms): 920 to 1,160 s each on 16 vCPUs (AMD EPYC)."]}